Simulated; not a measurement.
{"formula": "Mg2TiSiN4", "space_group": "Pmn2_1", "property": "refractive index and optical absorption", "method": {"name": "r²SCAN by independent particles, moved to HSE06's gap, without excitons, local fields, phonons or spin–orbit coupling", "program": "dft", "known_error": "In our tests on 54 crystals with direct gaps over 1.2 eV, it missed the refractive index measured below the gap by 3% on average, while Abbe numbers were about a quarter too high, and absorption near the edge was often only half the measured."}, "notes": ["Coordinates of k are in the reciprocal axes of the conventional cell.", "The remaining notes are on the crystal's structure and ground state.", "The gap in r²SCAN is typically 20 to 30% too narrow, by our tests."], "values": {"refractive_index_at_long_wavelengths": 2.21, "electronic_permittivity": 4.88, "refractive_index_at_589_nm": 2.28, "refractive_index_at_589_nm_by_polarisation": {"along a": 2.29, "along b": 2.22, "along c": 2.33}, "birefringence_at_long_wavelengths": 0.092, "birefringence_at_589_nm": 0.108, "abbe_number": 24, "onset_of_direct_absorption_at_1_per_μm_eV": 4.55, "onset_above_band_gap_eV": 0.54, "onset_of_direct_absorption_at_10_per_μm_eV": 4.97, "direct_absorption_at_589_nm_per_μm": 0, "efficiency_of_an_ideal_solar_cell_0.5_μm_thick_by_direct_absorption_percent": 0.0}, "structure": {"cell": {"a": 6.384, "b": 5.692, "c": 5.049}, "sites": [["Mg", "4b", 0.2486, 0.1701, 0], ["Ti", "2a", 0, 0.3459, 0.4935], ["Si", "2a", 0, 0.6657, 0.9881], ["N", "2a", 0, 0.3798, 0.1181], ["N", "2a", 0, 0.6489, 0.6422], ["N", "4b", 0.2336, 0.8111, 0.0807]], "relaxed_in": "r²SCAN", "starting_structure": "a calculated one from the Alexandria database"}, "ground_state": {"method": "r²SCAN", "program": "dft", "energy_above_hull_meV_per_atom": 94, "magnetic_order": "none"}, "notes_on_the_results": {"notes": ["Every transition is moved up by 0.95 eV, which makes the least direct gap 4.31 eV, as in HSE06. The band gap in HSE06 is 4.01 eV, and without phonons nothing is absorbed between the two.", "The transition across r²SCAN's least direct gap, at a point near k = (0, 0.4, 0), is weak: its Kane energy 2|p|²/m is 0.12 eV, as a mean over polarisations (0.37 along a, 0.00 along b and 0.00 along c). The first transition at that point whose mean Kane energy is 1 eV or more lies 0.52 eV higher.", "Some polarisation reaches 1 per μm at 4.35 eV, and at 4.65 eV all of them do, a spread of 0.30 eV. By axis, it is first reached at 4.35 eV along a, 4.65 eV along b and 4.54 eV along c.", "Up to 11 eV, the mean ε₂, smoothed by 0.1 eV, has peaks of 10 at 6.6 eV and 4.4 at 10.1 eV.", "The onsets share the error of HSE06's gap. In our tests on crystals other than halides to which it gave 4 to 6 eV, HSE06 missed 14 measured band gaps by 0.4 eV on average, nearly always too narrow, and 28 edges of absorption by as much, either way."]}, "run_times": {"this_property": ["HSE06 single point with band energies (16 atoms, 36 k-points, bands at 9 k-points): 18 s on 16 vCPUs (AMD EPYC).", "r²SCAN single point with independent-particle optics (16 atoms, 96 k-points, 48-point k-mesh for the optics, 109 bands, k·p interpolation between the k-points): 53 s on 4 vCPUs (Intel Xeon).", "r²SCAN single point with independent-particle optics (16 atoms, 96 k-points, 1 k-point for the optics, 34 empty bands): 26 s on 4 vCPUs (Intel Xeon).", "Together these used 10 vCPU-minutes."]}}